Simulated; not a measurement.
{"formula": "Ba5Mo2O10", "space_group": "Cc", "property": "spontaneous polarisation and its reversal", "method": {"name": "r²SCAN+U (U = 2.7 eV on Mo), by the Berry phase along a path from a relaxed non-polar structure, at 0 K", "program": "The DFT code, with our own scripts for that structure, the path, the branch and the barrier", "known_error": "In our tests on 22 ferroelectric phases, the polarisation at 0 K was typically 28% from the one measured at finite temperature and usually too high, by half or more in all five with barriers under 5 meV per atom. At worst it was 6.6 times the measured one in SrBi₂Ta₂O₉ and 3.5 times in Sn₂P₂S₆, or 1.9 and 2.3 times other published values, which we took up only after seeing those misses. No measurement tests the barrier or the field."}, "notes": ["The polarisation is the change from the reference, a non-polar structure halfway to the reversed crystal, on the one branch that the Berry phase follows over 7 points of a path from there to the crystal, which are interpolated and not relaxed. It is the charge that this route carries, and one that moves other atoms, or turns whole molecules, can give another size or the opposite sign.", "The components add as vectors along the cell's oblique axes, and so aren't projections.", "The reference is the top of the path. Another route could be easier.", "References were sought only in the cell of the crystal's magnetic order. An antipolar order that needs a larger cell wasn't tried, and could lie far lower, even below the crystal.", "The remaining notes are on the crystal's structure and ground state.", "The gap in r²SCAN+U may be too narrow, but a U on Mo or W can also open a gap in a crystal that is really a metal.", "r²SCAN+U can choose the wrong magnetic order, or give one to a crystal that really has none.", "A U can give moments to a compound with one d electron that really has none, as it does the metal SrVO₃, and VO₂, whose ions really pair."], "caution": "Some of these results are doubtful; see the notes after them.", "values": {"spontaneous_polarisation_μC_per_cm2": 14.4, "switching_barrier_upper_bound_meV_per_atom": 19.9, "polar_well_depth_upper_bound_meV_per_atom": null, "ideal_switching_field_upper_bound_MV_per_cm": null, "its_components_along_the_axes_μC_per_cm2": {"a": 14.3, "c": 0.8}, "quanta_between_branches_μC_per_cm2": {"a": 17.1, "c": 50.2}, "shifts_along_the_polarisation_Å": {"Ba1": 0.06, "Ba2": 0.09, "Ba3": 0.14, "Ba4": 0.14, "Ba5": 0.18, "Mo1": 0.1, "Mo2": 0.08, "O1": 0.08, "O2": 0.11, "O3": 0.04, "O4": -0.01, "O5": 0.03, "O6": 0.3, "O7": -0.36, "O8": 0.01, "O9": -0.1, "O10": -0.1}, "reference_band_gap_eV": 1.37, "reference_energy_above_the_crystal_meV_per_atom": null, "reference_structure": {"space_group": "C2/c", "cell": {"a": 6.026, "b": 10.474, "c": 17.987, "beta": 91.51}, "sites": [["Ba", "4e", 0, 0.3432, 0.25], ["Ba", "8f", 0.0007, 0.0048, 0.136], ["Ba", "8f", 0.0047, 0.337, 0.4815], ["Mo", "8f", 0.0058, 0.3274, 0.6714], ["O", "4a", 0, 0, 0], ["O", "4e", 0, 0.8213, 0.25], ["O", "8f", 0.014, 0.4832, 0.613], ["O", "8f", 0.215, 0.4046, 0.7477], ["O", "8f", 0.2385, 0.2589, 0.877], ["O", "8f", 0.2406, 0.2539, 0.6169]]}}, "structure": {"cell": {"a": 6.073, "b": 10.513, "c": 17.877, "beta": 90.46}, "sites": [["Ba", "4a", 0, 0, 0], ["Ba", "4a", 0.0042, -0.0027, 0.2283], ["Ba", "4a", 0.0137, 0.3365, 0.1156], ["Ba", "4a", 0.0079, 0.3164, 0.8825], ["Ba", "4a", 0.0249, 0.3458, 0.3451], ["Mo", "4a", 0.0117, 0.333, 0.5349], ["Mo", "4a", 0.4984, 0.1658, 0.1919], ["O", "4a", 0.2181, 0.4185, 0.6145], ["O", "4a", 0.2468, 0.2428, 0.4948], ["O", "4a", 0.234, 0.2732, 0.7454], ["O", "4a", 0.2493, 0.231, 0.2424], ["O", "4a", 0.2805, 0.098, 0.1085], ["O", "4a", 0.3033, 0.2594, 0.9726], ["O", "4a", 0.431, 0.4283, 0.364], ["O", "4a", 0.4908, 0.3153, 0.1175], ["O", "4a", 0.461, 0.0068, 0.2458], ["O", "4a", 0.4877, 0.0174, 0.9799]], "relaxed_in": "r²SCAN+U (U = 2.7 eV on Mo)", "starting_structure": "a guess, made by putting other elements into another crystal's structure, and relaxing or resizing it with learned potentials"}, "ground_state": {"method": "r²SCAN+U", "program": "dft", "energy_above_hull_meV_per_atom": 30, "magnetic_order": "antiferromagnetic"}, "notes_on_the_results": {"notes": ["Those differ slightly, which adds to the error of any difference between the runs, and can by itself fail a check.", "Relaxed with its symmetry held, the reference came out 19.9 meV per atom above the crystal. It is given with its own axes, origin and order of sites.", "The shifts of the crystal's sites run from the reference to the crystal, and are measured from the mean of the O atoms. The largest shift in any direction is 0.84 Å, of O.", "The ideal field, which is too unsure to be given as a value, came out as 29.1 MV/cm, from the path's steepest slope of the energy against the polarisation, with the whole crystal turning over at once. Real crystals switch at far lower fields, by moving the walls between domains, if they don't break down first.", "The path has a gap at every point that was calculated.", "With a U this crystal's electrons have several states, which weren't searched again in the reference. That could therefore lie lower, so its energy, the well's depth and the field aren't given as values. Where a reference slides back into the crystal, it is relaxed again from a symmetric filling of the orbitals, which can leave it tens of meV per atom too high.", "The remaining notes are on the crystal's structure and ground state.", "A U works against bonds between atoms of Mo or W, and favours moments in their place. In this crystal, atoms of Mo or W have moments, and their polyhedra share edges or faces. Not all such neighbours really bond. But if these do, their moments, their couplings and the gap may be false, and a form with shorter bonds may be more stable. An oxide may also seem much more stable than it is: of 36 with such moments, the U lowered the energy above the hull in 28, and by over 100 meV per atom in 11."]}, "run_times": {"this_property": ["r²SCAN+U relaxation, 2 runs (68 atoms, 12 k-points, spin-polarised): 77 s (9 steps) and 7.1 min (14 steps) on 16 vCPUs.", "r²SCAN+U single point (68 atoms, 36 k-points, spin-polarised): 16 min on 16 vCPUs (Intel Xeon).", "r²SCAN+U single point with band energies, 2 runs (68 atoms, 36 k-points, spin-polarised): 8.5 min (bands at 5 k-points) and 34 min (bands at 36 k-points) on 16 vCPUs.", "r²SCAN+U single point with Berry-phase polarisation, 5 runs (68 atoms, 24 k-points, spin-polarised): 14 to 52 min each on 16 vCPUs, summing to 2.9 h.", "r²SCAN+U single point with Berry-phase polarisation, 2 runs (68 atoms, 24 k-points, spin-polarised): 2.2 to 3.9 min each on 16 vCPUs (Intel Xeon).", "Together these used 65 vCPU-hours."]}}